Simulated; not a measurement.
{"formula": "EuAuSb", "space_group": "P6_3/mmc", "property": "relaxed structure and ground state", "method": {"name": "revPBE+D3", "program": "dft", "in_general": "The crystal is relaxed with density functional theory in a plane-wave PAW code, using revPBE+D3, with spin. That is revPBE, a GGA functional, with the D3(BJ) correction for dispersion forces. DFT starts from a learned potential's guess (PET-MAD or PET-OMat) where that lies near the starting structure, and from the starting structure too where the guess goes far. A few collinear magnetic orders are tried wherever a moment survives, and the relaxation keeps the starting symmetry unless such an order lowers it. All this is at 0 K, for perfectly ordered crystals, without zero-point energy, spin–orbit coupling or a Hubbard U."}, "notes": ["Eu's 4f electrons are in the valence. Functionals often place such levels poorly, and we haven't tested revPBE+D3 on them."], "structure": {"cell": {"a": 4.698, "c": 7.795}, "sites": [["Eu", "2a", 0, 0, 0], ["Au", "2c", "1/3", "2/3", 0.25], ["Sb", "2d", "1/3", "2/3", 0.75]], "relaxed_in": "revPBE+D3", "starting_structure": "a measured one from the Crystallography Open Database", "before_relaxation": {"space_group": "P6_3/mmc", "cell": {"a": 4.669, "c": 8.486}, "sites": [["Eu", "2a", 0, 0, 0], ["Au", "2c", "1/3", "2/3", 0.25], ["Sb", "2d", "1/3", "2/3", 0.75]]}}, "values": {"volume_Å3_per_atom": 24.83, "density_g_per_cm3": 10.49, "formation_energy_eV_per_atom": -0.857, "band_gap_eV": 0.0, "magnetic_order": "ferromagnetic", "net_spin_moment_μB_per_formula_unit": 6.99, "largest_atomic_spin_moment_μB": 6.82}, "measured": ["Measured at an unlisted temperature: a = 4.669 Å and c = 8.486 Å (Zeitschrift für Naturforschung B 36, 1193, 1981; COD 7209387). The relaxed volume is 7.0% smaller."], "notes_on_the_results": {"notes": ["Relaxed EuAuSb: space group P6_3/mmc, 6 atoms in the primitive cell, 24.83 Å³ per atom, 10.49 g/cm³", "Neighbours: Eu has 6 Au at 3.34 Å, 6 Sb at 3.34 Å and 2 Eu at 3.90 Å. Au has 3 Sb at 2.71 Å and 6 Eu at 3.34 Å. Sb has 3 Au at 2.71 Å and 6 Eu at 3.34 Å.", "Formation energy: −0.857 eV per atom, from bcc Eu (space group Im-3m, antiferromagnetic in revPBE+D3), fcc Au (space group Fm-3m) and rhombohedral Sb (space group R-3m).", "Magnetism: ferromagnetic, with a net moment of 6.99 μB per formula unit (μ₀M = 1.094 T). The moments within atomic spheres, whose radii are about 0.4 of each atom's shortest bond and so grow with it, are Eu 6.82 μB.", "This is the lowest state found from 12 collinear starts. On the structure relaxed from parallel spins, rougher runs with fewer k-points give the states these energies in meV per Eu, by the share of Eu–Eu pairs that are opposed: parallel, 0; none at 3.90 Å and 1/3 at 4.70 Å, +10.1; half at 3.90 Å and none at 4.70 Å, +13.7; none at 3.90 Å and 2/3 at 4.70 Å, +15.2; all at 3.90 Å and none at 4.70 Å, +22. With the full k-points, and relaxed only where that promised a gain, the best other state of short period lies 13.1 meV per Eu higher. An order that turns over less often, as with two layers up and two down, or unevenly, as with one spin in four, lies closer to parallel spins, at +8.9 meV per Eu with the full k-points, but isn't counted as the best other state. The list leaves out further states, from +21 up.", "Band gap (revPBE+D3): none, so it is a metal. The density of states at the Fermi level, averaged over about 0.1 eV, is 0.30 per eV per atom. Its spin polarisation is 81%, in favour of the majority spin."]}, "run_times": {"this_calculation": ["revPBE+D3 single point, 16 runs (spin-polarised): from 5 s (6 atoms, 320 k-points, light settings) to 35 s (12 atoms, 160 k-points, light settings) on 4 vCPUs (AMD EPYC), summing to 4.4 min.", "revPBE+D3 single point, 4 runs (spin-polarised): from 16 s (12 atoms, 256 k-points, light settings) to 34 s (24 atoms, 252 k-points) on 16 vCPUs (AMD EPYC), summing to 91 s.", "revPBE+D3 relaxation, 2 runs (6 atoms, 320 k-points, spin-polarised): 12 s (2 steps) and 18 s (6 steps) on 4 vCPUs (AMD EPYC).", "revPBE+D3 single point with band energies (6 atoms, 1,008 k-points, bands at 138 k-points, spin-polarised): 14 s on 16 vCPUs (AMD EPYC).", "s-dftd3, D3 dispersion energies at several volumes (6 atoms): 1 s on 4 vCPUs (AMD EPYC).", "Together these used 48 vCPU-minutes."]}}